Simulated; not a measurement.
{"material": "amorphous Ge₃₆Se₆₄", "nominal_atomic_percent": {"Ge": 36.0, "Se": 64.0}, "how_its_cells_were_made": "A learned potential (a NEP) cooled 6 melts of about 100 atoms (starting temperature 1200 K) at 0.7 K/ps, under 0.3 GPa, and another, PET-MAD, annealed them. VASP, in r²SCAN+rVV10 without spin, then relaxed each glass's atoms and volume at 0 K. The melts were cooled under a load, which was chosen to bring six trial glasses near their measured densities. So fast a quench leaves more disorder than a real glass has, and the composition may really crystallise or unmix.", "cell": "Number 1 of 6. One cell's values scatter about the glass's.", "atoms_in_the_cell": {"Ge": 36, "Se": 64}, "structure": {"method": "A learned potential's quench, last relaxed in r²SCAN+rVV10 by our DFT code.", "cubic_cell_side_angstrom": 14.399, "positions_angstrom": {"Ge": [[1.02, 12.7, 13.04], [0.64, 7.2, 3.0], [1.69, 8.39, 6.7], [11.98, 13.41, 11.76], [1.58, 9.06, 14.28], [9.7, 10.64, 12.39], [7.51, 13.99, 2.49], [8.86, 10.47, 1.7], [8.51, 5.82, 4.75], [2.85, 8.28, 10.13], [10.28, 8.24, 7.16], [7.03, 3.14, 6.69], [3.6, 0.58, 11.63], [10.77, 13.14, 3.11], [12.62, 1.29, 4.35], [10.97, 11.41, 9.07], [13.54, 12.38, 1.78], [7.55, 10.28, 9.58], [11.64, 4.86, 2.61], [1.76, 6.33, 12.93], [12.43, 1.73, 10.19], [5.91, 2.54, 9.52], [14.35, 6.43, 9.45], [10.88, 4.63, 11.71], [13.95, 1.22, 7.33], [5.15, 0.12, 14.23], [6.1, 8.53, 4.02], [13.42, 4.68, 0.07], [13.23, 6.45, 6.02], [4.67, 9.74, 7.21], [1.82, 14.14, 5.69], [4.89, 0.89, 4.51], [7.23, 4.46, 12.63], [2.57, 13.92, 2.13], [8.65, 6.09, 0.51], [8.69, 5.97, 9.78]], "Se": [[7.48, 9.99, 11.93], [3.63, 2.0, 9.76], [12.71, 4.51, 4.68], [11.99, 13.79, 9.39], [13.36, 11.64, 12.6], [7.82, 12.38, 0.78], [1.98, 12.53, 3.94], [6.38, 4.95, 0.37], [8.65, 12.09, 8.67], [3.94, 8.99, 3.19], [11.71, 1.27, 6.67], [6.79, 6.35, 11.37], [6.17, 6.18, 4.54], [5.27, 10.78, 9.25], [9.35, 0.54, 3.69], [11.71, 6.49, 7.89], [11.49, 13.43, 0.92], [9.72, 12.99, 12.27], [9.21, 4.67, 2.68], [12.85, 13.1, 4.26], [6.31, 2.78, 4.45], [11.13, 9.67, 10.78], [12.62, 1.16, 12.52], [10.49, 6.88, 11.28], [14.34, 7.87, 13.0], [8.18, 8.1, 8.44], [6.84, 1.32, 1.01], [13.55, 8.38, 4.73], [3.45, 7.6, 14.01], [12.4, 2.97, 1.36], [7.1, 2.36, 11.56], [0.87, 9.53, 2.05], [0.7, 14.26, 0.6], [2.74, 10.82, 6.64], [2.51, 10.88, 13.08], [3.56, 1.78, 13.68], [0.51, 13.42, 7.5], [9.79, 7.8, 4.85], [9.14, 4.22, 6.38], [0.59, 8.82, 9.23], [5.73, 4.48, 8.17], [11.48, 10.23, 7.0], [9.84, 11.03, 3.75], [13.21, 4.46, 12.15], [2.32, 5.73, 10.69], [6.65, 9.97, 5.83], [0.76, 5.61, 7.07], [6.05, 13.27, 4.21], [12.32, 6.56, 1.09], [2.88, 7.25, 4.37], [3.32, 1.65, 2.85], [7.41, 8.61, 1.99], [1.56, 13.91, 11.09], [5.45, 13.55, 12.06], [3.88, 0.46, 6.59], [7.2, 1.18, 8.0], [4.29, 12.71, 1.11], [0.67, 1.84, 5.24], [1.37, 4.59, 0.15], [0.04, 2.63, 9.17], [10.37, 9.62, 0.05], [10.6, 3.21, 9.85], [3.95, 7.53, 7.81], [9.46, 3.92, 13.57]]}}, "density": {"method": "The volume that VASP's r²SCAN+rVV10 gave after the learned potential's quench.", "known_error": "It was about 4% under the measured density in 32 chalcogenide glasses and films.", "g_per_cm3": 4.27}, "thermal_conductivity": {"method": "Calculated by the harmonic theory of Allen and Feldman, in r²SCAN+rVV10 without spin, by our plane-wave PAW DFT code. That relaxed the cell's atoms again at its volume, to 0.003 eV/Å, and found its force constants by perturbation theory, at 300 eV and Γ. They were interpolated to 4×4×4 wavevectors, with the long-ranged forces of the Born charges. A mode's diffusivity sums its couplings to the others by the heat flux, and we gave that sum's delta function a Gaussian's standard deviation of 0.41 meV, which is four spacings of the lower half of the modes. The modes have Bose–Einstein statistics, and the structure is frozen at every temperature. Anharmonicity, the long free paths of sound waves, any electrons' heat and a film's interfaces are left out.", "known_error": "It usually reads low, and it failed its check on changes. For about 35 chalcogenide glasses and films at room temperature, it gave a median of about 0.75 of the measured value, and 0.6 to 1.15 for eight in ten. Most bulk selenides read about 0.7, as did Ge₂Sb₂Te₅, the best-measured film, while one laboratory's films and two Te-rich glasses mostly read high. It followed the changes among bulk Ge–Ga–Se glasses, but among like tellurides it did worse than assuming none. Other temperatures are unchecked, and many such glasses soften or crystallise below 600 K.", "at_300_k_w_per_m_k": 0.168, "along_x_y_and_z_at_300_k_w_per_m_k": [0.175, 0.126, 0.203], "by_temperature_w_per_m_k": {"100 K": 0.147, "150 K": 0.159, "200 K": 0.164, "250 K": 0.166, "300 K": 0.168, "400 K": 0.169, "500 K": 0.17, "600 K": 0.171}}, "dielectric_response": {"method": "Perturbation theory in r²SCAN+rVV10 by our DFT code, on one shifted k-point, with the ions' part from the harmonic modes at Γ. One soft mode can dominate that part in a cell.", "known_error": "These weren't checked against measurements, and defect levels in a quenched cell's gap can inflate them. In 99 chalcogenide cells the electronic constant was a median 6% above that of a method in VASP, and the static one 9%. In this cell, the program warned that the k-points may be too few for this response.", "electronic_dielectric_constant": 7.75, "static_dielectric_constant": 14.2, "mean_born_charges_e": {"Ge": 2.39, "Se": -1.34}}, "run_times": ["r²SCAN+rVV10 relaxation, perturbation theory with a field and Allen–Feldman sums in our DFT code (100 atoms): 1,132 s on 16 vCPUs (AMD EPYC)."]}